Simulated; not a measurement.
{"formula": "MgMn2AsO4", "space_group": "C2/c", "property": "altermagnetism and spin splitting", "method": {"name": "r²SCAN+U (U = 1.7 eV on Mn)", "program": "The DFT code and BoltzTraP2 26.3.1", "known_error": "Its classing of a given order agreed with a second analysis for all 137 antiferromagnets in our tests, and r²SCAN overstated the largest splitting by 40% in the one metal that we set against photoemission (Yang et al., arXiv:2405.12575)."}, "notes": ["A mean splitting is over a k-mesh with points where symmetry allows no splitting, which in our tests made it typically 5% too low, and can hide most of a small one.", "The remaining notes are on the crystal's structure and ground state.", "r²SCAN+U can choose the wrong magnetic order, or give one to a crystal that really has none."], "caution": "Some of these results are doubtful; see the notes after them.", "values": {"is_altermagnet": true, "largest_spin_moment_within_a_sphere_μB": 4.17, "wave_type": "d", "mean_splitting_in_the_top_1_eV_of_filled_states_eV": 0.02, "mean_splitting_in_the_bottom_1_eV_of_empty_states_eV": 0.033, "largest_splitting_in_those_filled_states_eV": 0.115, "largest_spin_polarisation_of_a_current_percent": null, "is_clearly_below_other_sorts_of_order": false, "best_other_order_less_best_altermagnet_meV_per_magnetic_atom": -1.5}, "structure": {"cell": {"a": 8.346, "b": 8.669, "c": 6.262, "beta": 125.02}, "sites": [["Mg", "4c", 0.25, 0.25, 0], ["Mn", "4a", 0, 0, 0], ["Mn", "4d", 0.25, 0.25, 0.5], ["As", "4b", 0, 0.5, 0], ["O", "8f", 0.001, 0.2536, -0.0042], ["O", "8f", 0.2098, 0.0096, 0.9025]], "relaxed_in": "r²SCAN+U (U = 1.7 eV on Mn)", "starting_structure": "a calculated one from the Alexandria database"}, "ground_state": {"method": "r²SCAN+U", "program": "dft", "energy_above_hull_meV_per_atom": 378, "magnetic_order": "antiferromagnetic"}, "notes_on_the_results": {"notes": ["These values belong to the calculated collinear order, which may well not be the real one, and another order would have others. With no atom moved, an order that alternates from cell to cell lies 1.5 meV per Mn lower than the order that the search found.", "In the calculated order, spins are opposed in all of the Mn1–Mn2 pairs at 3.01 Å and in all of the Mn1–Mn1 pairs at 3.13 Å. An element's sites are numbered as they come in the structure. The real crystal's pattern can be another.", "It is an altermagnet, of d-wave type. No translation or inversion takes one spin's atoms to the other's, but a twofold rotation does. So the two spins' bands are split, with a sign that changes across two surfaces through Γ. Of the orders that were searched, the best that isn't an altermagnet lies 1.8 meV per Mn higher. That compares the best order of each sort on the structure and k-points of the search's rougher runs, and so leaves out what each gains by relaxing. An order that alternates from cell to cell is no altermagnet. For each of the 5 distinct ways to double the cell, the one that is most like this order was also run, with no atom moved from this order's own relaxed structure. The lowest of those, which alternates across the (110) planes, lies 1.5 meV per Mn lower. The energy that is given for the best other order counts the lowest of the doubled cells too.", "The splittings leave out spin–orbit coupling, and are between each band and the same band of the other spin at its k-point. The largest splitting found in the top 1 eV of the filled states is 0.11 eV, between −0.89 and −0.78 eV from the Fermi level, at a point near k = (0, 0.44, 0.37). Bands are paired in order of energy, which understates a splitting where they cross. By BoltzTraP2, at 300 K and with one relaxation time for both spins, a current is polarised by up to 10%, one way roughly along [3 2 1] and the other way roughly along [3 −2 1]. The k-mesh may not resolve this, with under 0.05 states per eV per atom at the Fermi level. The figure isn't given as a value. Here k is in the reciprocal axes of the conventional cell.", "The remaining notes are on the crystal's structure and ground state.", "The crystal comes out as a metal with its U, which suits insulators: a U favours moments, and an order of charges or orbitals that would open a gap can be missed."]}, "run_times": {"this_property": ["BoltzTraP2, band interpolation and Boltzmann transport for one spin (16 atoms, 3 bands, 325 irreducible k-points): 2 s on 16 vCPUs (Intel Xeon).", "r²SCAN+U single point, 6 runs (spin-polarised): from 19 s (16 atoms, 128 k-points) to 63 s (32 atoms, 64 k-points) on 16 vCPUs (AMD EPYC), summing to 3.5 min.", "Together these used 56 vCPU-minutes."]}}